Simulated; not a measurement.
{"formula": "SrVI4", "space_group": "C2/m", "property": "magnetic ground state among collinear orders", "method": {"name": "r²SCAN+U+rVV10 (U = 1 eV on V)", "program": "dft", "known_error": "On oxides and halides with a U in our tests, it told rightly whether a magnet has a net moment or is an antiferromagnet in 158 of 184, missed measured ordered moments by 0.3 μB on average, and gave an order to 10 of 11 that really have none. Its competing phases and elements may have used any of our builds. Put on one zero, their energies agreed within 0.13 meV per atom in nine of ten, but about one magnetic run in fifty ended in another state."}, "notes": ["The moments are spins alone, and a site's is that within a sphere whose radius is about 0.4 of its atom's shortest bond.", "The values with spin–orbit coupling rest on a further run, with no atom moved and the spins started along c. All the others leave it out.", "In our tests on five chlorides and bromides, the gap in r²SCAN with a U was up to 1.5 eV too narrow."], "caution": "Some of these results are doubtful; see the notes after them.", "structure": {"cell": {"a": 13.917, "b": 4.347, "c": 7.785, "beta": 101.69}, "sites": [["Sr", "2a", 0, 0, 0], ["V", "2d", 0, 0.5, 0.5], ["I", "4i", 0.1197, 0, 0.4043], ["I", "4i", 0.3691, 0, 0.158]], "relaxed_in": "r²SCAN+U+rVV10 (U = 1 eV on V)", "starting_structure": "a calculated one from the Alexandria database"}, "values": {"magnetic_order": "ferromagnetic", "kind_of_order_is_decided_in_this_method": false, "net_moment_μB_per_formula_unit": 3.0, "magnetisation_T": 0.15, "site_moments_μB": {"V": 2.73}, "with_spin_orbit": {"sizes_of_spin_moments_μB": {"V": 2.73}, "net_spin_moment_μB_per_formula_unit": 3.0}, "without_it_on_the_same_k_points": {"sizes_of_spin_moments_μB": {"V": 2.73}, "net_spin_moment_μB_per_formula_unit": 3.0}, "list_of_orders": [{"order": "spins opposed in none of the V–V pairs at 4.35 Å, none at 7.29 Å and all at 7.78 Å", "energy_meV_per_magnetic_atom": -0.2}, {"order": "spins opposed in none of the V–V pairs at 4.35 Å, none at 7.29 Å and half at 7.78 Å", "energy_meV_per_magnetic_atom": -0.1}, {"order": "spins opposed in none of the V–V pairs at 4.35 Å, half at 7.29 Å and all at 7.78 Å", "energy_meV_per_magnetic_atom": 0.0}, {"order": "parallel spins", "energy_meV_per_magnetic_atom": 0}, {"order": "spins opposed in all of the V–V pairs at 4.35 Å, half at 7.29 Å and none at 7.78 Å", "energy_meV_per_magnetic_atom": 11.7}]}, "ground_state": {"method": "r²SCAN+U+rVV10", "program": "dft", "energy_above_hull_meV_per_atom": 49}, "notes_on_the_results": {"notes": ["By their coarse meshes of k-points, the list's energies can be several meV off.", "The magnetic order is undecided, since the lowest states are too close to rank with confidence. One of them has opposed spins and no net moment, and the values are for another.", "No state is clearly lower than this one, of those found from 15 collinear starts. The list's distances and energies, per V, are from rougher runs with fewer k-points, on the structure relaxed from parallel spins. With the full k-points, and relaxed only where that promised a gain, the best other state lies 0.2 meV per V lower. That is so slight that parallel spins are shown by convention. The gap depends on the order: in r²SCAN+U+rVV10 and on the same k-points, another state, with opposed spins and no net moment, has a gap that is 0.08 eV wider. The list leaves out further states, from +0.1 up."]}}